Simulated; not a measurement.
{"formula": "GaCrF3", "space_group": "P-1", "property": "band gap", "method": {"name": "HSE06, without phonons or spin–orbit coupling", "program": "dft", "known_error": "In our tests on 44 magnetic insulators of 3d metals, HSE06 missed the measured gap, mostly an edge of absorption, by 0.7 eV on average, and was usually too wide."}, "notes": ["Those differ slightly, which adds to the error of any difference between the runs, and can by itself fail a check.", "Coordinates of k are in the reciprocal axes of the conventional cell.", "The remaining notes are on the crystal's structure and ground state.", "r²SCAN+U+rVV10 can choose the wrong magnetic order, or give one to a crystal that really has none."], "caution": "The crystal's structure or ground state is in some doubt; see the notes after the results.", "structure": {"cell": {"a": 4.451, "b": 5.165, "c": 7.376, "alpha": 97.05, "beta": 103.78, "gamma": 111.83}, "sites": [["Ga", "2i", 0.1889, 0.1917, 0.3938], ["Cr", "2i", 0.3332, 0.6957, 0.0425], ["F", "2i", 0.2995, 0.8808, 0.2783], ["F", "2i", 0.1637, 0.9183, 0.883], ["F", "2i", 0.543, 0.465, 0.1711]], "relaxed_in": "r²SCAN+U+rVV10 (U = 1 eV on Cr)", "starting_structure": "a calculated one from the Alexandria database"}, "values": {"band_gap_eV": 1.96, "gap_type": "indirect", "valence_top_at": "Γ", "conduction_bottom_at": "zone-boundary point k = (0.5, −0.5, 0)", "least_direct_gap_eV": 2.16, "least_direct_gap_at": "Γ", "sizes_of_the_largest_moments_within_atomic_spheres_μB": {"Cr": 2.94}}, "ground_state": {"method": "r²SCAN+U+rVV10", "program": "dft", "energy_above_hull_meV_per_atom": 210, "band_gap_eV": 1.51, "magnetic_order": "antiferromagnetic"}, "notes_on_the_results": {"notes": ["The remaining notes are on the crystal's structure and ground state.", "The crystal's relaxation moved far from the starting structure."]}, "run_times": {"this_property": ["HSE06 single point with band energies (10 atoms, 60 k-points, bands at 5 k-points, spin-polarised): 50 s on 16 vCPUs (AMD EPYC).", "PBEsol+U single point, 2 runs (10 atoms, 18 k-points, spin-polarised): 6 to 8 s each on 4 vCPUs (AMD EPYC).", "PBEsol+U search for the lowest filling of the orbitals (10 atoms, 18 k-points, spin-polarised, light settings): 5 s on 4 vCPUs (AMD EPYC).", "HSE06 single point with band energies (10 atoms, 60 k-points, bands at 5 k-points, spin-polarised): 2.6 min on 16 vCPUs (AMD EPYC).", "Together these used 57 vCPU-minutes."]}}